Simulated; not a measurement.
{"property": "adsorption energy", "adsorbate": "H2O", "adsorbate_name": "water", "adsorbate_formula": "H2O", "surface": "bare β-Ga₂O₃(010)", "series": ["Adsorption of the hydrides of C, N, O and F on bare β-Ga₂O₃(010), changing the element", "Adsorption of water and the alcohols, ROH, on bare β-Ga₂O₃(010), changing the group R", "Adsorption of OHx on bare β-Ga₂O₃(010), changing the number of H", "Adsorption of oxidants on bare β-Ga₂O₃(010), changing the oxidant", "Adsorption of H2O on bare oxides, changing the oxide", "Adsorption of H2O on β-Ga₂O₃(010), changing how the surface is ended"], "definition": "The energy of the slab with one adsorbate, less those of the relaxed clean slab and the free adsorbate, so that a negative one means binding. It has no zero-point, thermal or spin–orbit term.", "method": "Plane-wave PAW DFT, with a dipole correction and Gaussian smearing of 0.01 eV, extrapolated to none. r²SCAN+rVV10 relaxed the slabs at a cutoff of 570 eV with the Γ point. rev-vdW-DF2, RPBE-D3, HSE06-D3 and ωB97M-V are self-consistent single points on those structures, at 510 eV (570 for ωB97M-V). D3 is the dftd3 library's, with zero damping for RPBE and Becke–Johnson damping for HSE06. The free adsorbate is in a box, at Γ. The DFT code's cutoffs are the middle of a smooth edge, and its single points have its search for lower electronic states. The slab's runs have no spin, and that with the adsorbate was tested for a magnetic state.", "slab": "The slab was cut from the bulk crystal, with 6 planes, of which the lowest 2 are held. Its back is bare and relaxed. Its cell has 48 Ga and 72 O, and one adsorbate on one side, which is 0.73 per nm².", "search": "The learned potential PET-MAD with D3 proposed poses from 80 starts and 24 further moves. DFT took a few steps in 8 trials, and went on to relax 2. The search was for the whole molecule, and didn't look for its reactions, whose products may lie much lower. Starts were put in contact, so a barrier may lie between the gas and a structure here.", "known_errors": "Against 25 measured energies of small molecules on bare MgO, TiO₂ and ZnO, r²SCAN+rVV10 passed our check. It missed them by 0.12 eV on average (20% of their mean), always binding too strongly, and changes between like cases by 0.08 eV (23%). The other methods' errors in the energies were 9% in rev-vdW-DF2, 17% in RPBE-D3, 24% in HSE06-D3 and 19% in ωB97M-V. In 76 adsorptions of molecules on silicon and, less often, its oxide and nitride, mostly weak ones, the mean differences from our values corrected to CCSD(T) were 8% (0.05 eV) for r²SCAN+rVV10, 10% for rev-vdW-DF2, 12% for ωB97M-V, 15% for RPBE-D3 and 17% for HSE06-D3. In 70 random cases, two searches that were at least as thorough as this one differed by over 0.05 eV in five (by up to 1.2 eV, or about 50%), and in a sixth only one of them found a minimum with the molecule whole. So a lower structure is missed in a few per cent or more. In 25 cases, 1.3 to 2 times the area moved the energy by 0.02 eV on average (1%), and 0.19 at most. In 27 cases on nine crystalline faces, a slab half as thick again moved it by 0.01 eV on average (1%) and 0.08 at most, but on rutile TiO₂(110) the thickness moved it by up to 0.3 eV (12%).", "notes": ["The energies here count from a higher, metastable form."], "adsorption_energy_eV": {"r²SCAN+rVV10": -1.75, "rev-vdW-DF2": -1.53, "RPBE-D3": -1.33, "HSE06-D3": -1.65, "ωB97M-V": -1.65}, "agreement": "The 5 functionals agree on the sign. They span 0.42 eV, or 24% of r²SCAN+rVV10's value.", "log10_of_the_desorption_rate_per_s": {"about": "Only an estimate, which takes the binding energy for the barrier. Its prefactor of 1e15 per second is assumed, and could be off by two or three powers of ten. Each 0.1 eV of error in the energy is about another, and r²SCAN+rVV10 mostly binds too strongly, so the true rate is probably higher, and may lie outside the range. A reaction may come first.", "150 °C": {"r²SCAN+rVV10": -6, "range_over_the_functionals": [-6, -1]}, "300 °C": {"r²SCAN+rVV10": 0, "range_over_the_functionals": [0, 3]}}, "in_r²SCAN+rVV10": {"geometry": {"about": "A bond here is a distance within 0.4 Å of the sum of two covalent radii, or 0.3 Å with H.", "binding": "Its O is bonded to 1 Ga of the surface. It donates 1 hydrogen bond.", "bonds_to_the_surface": {"adsorbate O (which had bonds to 2 H) to surface Ga (which had bonds to 3 O)": {"ang": [1.94], "bond_index_ICOBI": [0.48]}}, "hydrogen_bonds_ang": [{"adsorbate O–H···O": 1.37}], "height_of_its_lowest_O_over_the_outermost_O_ang": 1.27, "its_most_changed_bonds_free_and_adsorbed_ang": {"O–H": [[0.96, 1.1], [0.96, 0.963]]}, "angles_free_and_adsorbed_deg": {"at its bonded O": [[104.4], [109.1]]}, "largest_move_in_the_slab_but_for_H_ang": {"Ga": 0.33}, "shortest_distance_to_its_periodic_images_ang": 11.05}, "parts_of_the_energy_eV": {"straining_the_slab": 0.39, "straining_the_adsorbate": 0.41, "joining_the_two_in_those_shapes": -2.55}, "rVV10's_term_within_the_whole_eV": -0.13, "bader_charges_e": {"net_on_the_adsorbate's_atoms": 0.03, "at_its_closest_bonds_before_and_after": {"adsorbate O (which had bonds to 2 H)": [-1.14, -1.23], "surface Ga (which had bonds to 3 O)": [1.85, 1.94]}}, "dipole_of_the_free_adsorbate_debye": 1.84, "shift_of_the_vacuum_level_on_adsorption_eV": -0.41, "vibrations": {"about": "Harmonic and unscaled. The slab is fixed but for atoms bonded to the adsorbate (unless 6.5 or more times as heavy as their partner), so some modes are partly the slab's. The zero-point change is with all of it fixed. The adsorbed list has only modes with over 12% of their kinetic energy on the adsorbate. Modes against the surface are rough, and those under 100 cm⁻¹ aren't listed.", "free_per_cm": [3914, 3808, 1639], "adsorbed_per_cm": [3811, 1717, 1503, 1143, 813, 496, 467, 258, 168, 139], "change_of_zero_point_energy_on_adsorption_eV": 0.06}, "structure": {"about": "In Å, from the slab's nearest atom, with z along the outward normal.", "cell_ang": [[11.595, 0.0, 0.0], [-2.913, 11.854, 0.0], [0.0, 0.0, 25.0]], "adsorbate": ["O -1.25 1.73 1.22", "H -0.82 2.02 2.03", "H -0.67 0.91 0.78"], "nearest_atoms_of_the_slab": ["O 0.00 0.00 0.00", "Ga -1.21 3.09 -0.17", "O -2.60 -0.44 -0.07", "Ga -1.13 -0.01 -1.57", "O -1.31 1.91 -1.62", "Ga 1.67 0.33 -0.47", "O 0.35 3.91 -0.08", "O -2.71 4.13 -0.12", "O 1.77 1.77 -1.60", "Ga -4.13 0.43 -0.38", "O -1.25 -1.99 -1.70"]}}, "orbital_levels_from_the_vacuum_eV": {"about": "A thin slab's edges differ from a thick crystal's, and may be those of either face. An empty level within 1.2 eV of the vacuum is left out.", "r²SCAN+rVV10": {"clean_slab_over_the_whole_zone": {"highest_filled": -6.41, "lowest_empty": -4.49}, "free_adsorbate": {"highest_filled": -7.59}, "with_the_adsorbate_on_the_mesh": {"highest_filled": -6.0, "lowest_empty": -4.06, "shares_of_those_on_the_adsorbate": [0.0, 0.01]}}, "HSE06": {"clean_slab_over_the_whole_zone": {"highest_filled": -7.19, "lowest_empty": -4.08}, "free_adsorbate": {"highest_filled": -8.68}, "with_the_adsorbate_on_the_mesh": {"highest_filled": -6.79, "lowest_empty": -3.66, "shares_of_those_on_the_adsorbate": [0.0, 0.01]}}}, "runs_below": "They are those on the slab with its adsorbate, and any that ran out of memory. The references' had like inputs, and are left out with their warnings. The first steps were stopped after six on purpose, which the DFT code can call a failure.", "run_times": ["search for poses with the learned potential PET-MAD-S 1.6.0 and D3 (123 atoms): 888 s on 16 vCPUs (AMD EPYC).", "r²SCAN+rVV10 first steps from several poses in the DFT code, 2 runs (123 atoms): 355 to 399 s each on 8 vCPUs (AMD EPYC).", "r²SCAN+rVV10 relaxation (123 atoms): 90 s on 8 vCPUs (AMD EPYC).", "r²SCAN+rVV10 forces at displaced structures, for vibrations, in the DFT code (123 atoms): 675 s on 8 vCPUs (AMD EPYC).", "r²SCAN+rVV10 single point, 2 runs (123 atoms): 182 to 237 s each on 8 vCPUs (AMD EPYC).", "rev-vdW-DF2 and RPBE single points (123 atoms): 62 s on 8 vCPUs (AMD EPYC).", "HSE06 single point (123 atoms): 12 s on one H200.", "ωB97M-V single point (123 atoms): 18 s on one H200."]}